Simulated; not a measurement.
{"formula": "HfO2", "space_group": "P4_2/nmc", "property": "a dopant's or impurity's charge states, levels and formation energy", "of": {"defect": "interstitial Li"}, "series": ["Guests between the atoms in HfO2 (P4_2/nmc)", "Li between the atoms in different crystals"], "results": {"r²SCAN": {"method": {"name": "r²SCAN supercell at one k-point, searched from several starting structures in PBEsol, corrected for its size, and set against HSE06's band edges, with the energies of the states that are stable or nearly so from a larger supercell of 144 atoms", "program": "VASP 6.6.1 for the supercells and the alignment of the band edges, and our DFT code for the host's permittivities, gap in HSE06 and competing phases, with our own scripts for the search, the relaxations and the size correction", "known_error": "As it's run here, against 10 measured levels of interstitials (all in Si or Ge), this method was 0.08 eV off on average, or 7% of the gap (18% at worst), where guessing mid-gap is 27% off. Any that it didn't find in the gap (2) count as at its edge. That passed our mark. The tests of the method as it's run here weren't blind: the calculation, and our rules for which values count, were refined after results on those cases had been seen, though nothing was fitted to them. Formation energies were checked only for 8 interstitial 3d metals in Si, and were 0.43 eV (16%) from measured ones on average, and mostly too low.", "formation_energies": "They are VASP's, all raised by 0.02 eV, which is our DFT code's difference from it on single points at a charge of +1, each with its own elements. That is because VASP's PAW files here are lighter."}, "values": {"host_band_gap_in_HSE06_eV": 6.37, "stable_charges": [1], "further_charges_may_be_stable": true, "transition_levels": [], "formation_energy_with_fermi_level_at_valence_band_top_eV": {"+1": -3.1}, "formation_energy_with_fermi_level_in_mid_gap_eV": 0.09, "growth_for_these_energies": {"favours_the_defect": "most", "chemical_potentials_from_elements_at_0_K_eV": {"Li": -0.6}, "in_equilibrium_with": ["solid Hf₃O (structure by analogy)", "solid Li₂HfO₃ from the Materials Project"]}}, "bader_charges": {"method": "Bader's partition of r²SCAN's density in our DFT code, on VASP's structures and spins, in units of e. They are usually much smaller than formal charges.", "doubt": "For this defect, or for many in silicon, our DFT code warned of the partition, or left some electrons in basins without a nucleus. So all these charges may be far off.", "by_the_cell's_charge": {"+1": {"guest": 0.87, "nearest_neighbours": [{"element": "O", "count": 4, "mean_charge": -1.4, "in_the_perfect_crystal": -1.37}]}, "−1": {"guest": 0.85, "nearest_neighbours": [{"element": "O", "count": 4, "mean_charge": -1.41, "in_the_perfect_crystal": -1.37}]}}}, "second_code": {"method": "Our DFT code repeated the stable states in r²SCAN as single points on VASP's structures and spins, with its own PAW files and its own energies of the elements. It then searched each for a lower electronic state, with the spin free and the atoms held. The structures, the band edges, any change in a larger supercell and any hydrogen-like estimate are taken from the first calculation, so those aren't checked.", "formation_energy_from_the_elements_in_mid_gap": {"VASP_eV": -0.53, "dft_eV": -0.51, "difference_as_percent": 4.5}, "search_by_charge": {"+1": "It found no state more than 0.05 eV lower.", "−1": "It found no state more than 0.05 eV lower."}}}, "HSE06": {"method": {"name": "HSE06 supercell at one k-point, with the atoms relaxed from where r²SCAN left them after a search in PBEsol, and corrected for its size, with r²SCAN's changes of energy in a larger supercell of 144 atoms", "program": "Our DFT code, after the semilocal runs in VASP 6.6.1, with our own scripts for the search, the relaxations and the size correction", "known_error": "As it's run here, against 9 measured levels of interstitials (all in Si or Ge), this method was 0.13 eV off on average, or 12% of the gap (28% at worst), where guessing mid-gap is 26% off. Any that it didn't find in the gap (2) count as at its edge. That missed our pass mark, since it lacked over a fifth of the levels. It gave no value for 1 more. The tests of the method as it's run here weren't blind: the calculation, and our rules for which values count, were refined after results on those cases had been seen, though nothing was fitted to them."}, "values": {"host_band_gap_eV": 6.33, "stable_charges": [1], "further_charges_may_be_stable": true, "transition_levels": []}}, "DD-RSH-CAM": {"method": {"name": "DD-RSH-CAM supercell at one k-point, with the atoms relaxed from where r²SCAN left them after a search in PBEsol, and corrected for its size, with r²SCAN's changes of energy in a larger supercell of 144 atoms", "program": "Our DFT code, after the semilocal runs in VASP 6.6.1, with our own scripts for the search, the relaxations and the size correction", "known_error": "As it's run here, against 9 measured levels of interstitials (all in Si or Ge), this method was 0.23 eV off on average, or 20% of the gap (54% at worst), and mostly too high, where guessing mid-gap is 26% off. Any that it didn't find in the gap (2) count as at its edge. That missed our pass mark, since it lacked over a fifth of the levels. It gave no value for 1 more. The tests of the method as it's run here weren't blind: the calculation, and our rules for which values count, were refined after results on those cases had been seen, though nothing was fitted to them."}, "values": {"host_band_gap_eV": 7.35, "stable_charges": [1], "further_charges_may_be_stable": true, "transition_levels": []}}}, "agreement": "The functionals r²SCAN, HSE06 and DD-RSH-CAM agree that this defect can turn positive (a donor level), and that it is stable at a charge of +1. A level counts here however deep it is, and needn't dope the crystal. Further charges may be stable in each. These results aren't independent: the hybrids start from r²SCAN's structures and spins, or from each other's, and try no other charge, and r²SCAN takes HSE06's band edges.", "formation_energy_from_the_elements_in_mid_gap": {"about": "The guest comes from its element at 0 K, and any atom that it replaces returns to its own, so no compound limits their chemical potentials. The Fermi level is in the middle of HSE06's gap, and each method has its own lowest charge there. The elements have r²SCAN's structures and magnetic orders in each method, but for weak moments and moves worth under 0.05 eV, and any change that r²SCAN found in a larger supercell is added in each. Unless it's noted otherwise, the r²SCAN and rev-vdW-DF2 values are VASP's, shifted by our DFT code's difference from it on single points in r²SCAN. The HSE06 value comes from the same code and supercells as its levels, with no dispersion forces. The rev-vdW-DF2 value comes from single points in VASP on r²SCAN's structures and spins, at each charge within 0.5 eV of the lowest in r²SCAN. HSE06's and rev-vdW-DF2's formation energies haven't been checked against measurements.", "r²SCAN": {"program": "VASP, shifted towards our DFT code", "charge": 1, "energy_eV": -0.51}, "HSE06": {"program": "our DFT code", "charge": 1, "energy_eV": -0.52, "by_charge_with_fermi_level_at_valence_band_top_eV": {"+1": -3.69}}, "rev-vdW-DF2": {"program": "VASP, shifted towards our DFT code", "charge": 1, "energy_eV": -0.45}, "agreement": {"on_the_sign": "they agree", "spread_eV": 0.07, "spread_as_percent_of_the_mean_size": 14}}, "explaining_quantities": {"about": "These are for the first supercell, and the charges that came out stable, except those whose energy is only an estimate. Each functional relaxes from the last one's structure, and stops once it's predicted to gain under 8 meV more (16 in r²SCAN, after its first step), so distances may be a few hundredths of an Å off its own minimum, or still the last one's. One k-point can split bonds that should be equal, by as much as 6% for a soft centre in a narrow gap, and so a splitting of that size doesn't show a real distortion. A guest's move off its site may be false too. Orbitals are Kohn–Sham ones at the supercell's one k-point, which misses the band edges, and count from that functional's own valence-band top with no correction for the cell's charge, so they aren't transition levels. The nearest atoms needn't all be bonded.", "host_band_edges_on_r²SCAN's_structure_with_the_mean_potentials_aligned": {"r²SCAN": {"valence_band_top_eV": 0.0, "conduction_band_bottom_eV": 5.25}, "HSE06": {"valence_band_top_eV": -0.68, "conduction_band_bottom_eV": 5.68}}, "host_static_permittivity_in_r²SCAN_principal_values": [16.7, 175.3, 175.3], "r²SCAN": {"moments_and_shares": "within VASP's atomic spheres", "by_charge": {"+1": {"no_atom_moved_in_this_functional": true, "nearest_atoms_Å": {"O": [1.92, 1.93, 1.93, 1.94]}, "largest_move_of_a_host_atom_Å": 0.15, "the_cell's_moment_μB": 0, "highest_filled_orbital": {"eV": -0.07, "percent_on_the_guest": 0}, "lowest_empty_orbital": {"eV": 5.39, "percent_on_the_guest": 0}}, "-1": {"is_settled": false, "nearest_atoms_Å": {"O": [1.79, 1.83, 1.85, 1.85]}, "largest_move_of_a_host_atom_Å": 0.53, "the_cell's_moment_μB": 0, "highest_filled_orbital": {"eV": 3.61, "percent_on_the_guest": 0}, "lowest_empty_orbital": {"eV": 5.15, "percent_on_the_guest": 0}}}}, "HSE06": {"moments_and_shares": "Hirshfeld's and Voronoi's, in our DFT code", "by_charge": {"+1": {"nearest_atoms_Å": {"O": [1.93, 1.93, 1.94, 1.94, 2.41]}, "largest_move_of_a_host_atom_Å": 0.15, "the_cell's_moment_μB": 0, "highest_filled_orbital": {"eV": -0.04, "percent_on_the_guest": 0}, "lowest_empty_orbital": {"eV": 6.56, "percent_on_the_guest": 1}}, "-1": {"is_settled": false, "nearest_atoms_Å": {"O": [1.79, 1.83, 1.85, 1.85]}, "largest_move_of_a_host_atom_Å": 0.53, "the_cell's_moment_μB": 0, "highest_filled_orbital": {"eV": 4.16, "percent_on_the_guest": 0}, "lowest_empty_orbital": {"eV": 6.31, "percent_on_the_guest": 0}}}}, "DD-RSH-CAM": {"moments_and_shares": "Hirshfeld's and Voronoi's, in our DFT code", "by_charge": {"+1": {"nearest_atoms_Å": {"O": [1.92, 1.92, 1.93, 1.93]}, "largest_move_of_a_host_atom_Å": 0.16, "the_cell's_moment_μB": 0, "highest_filled_orbital": {"eV": -0.05, "percent_on_the_guest": 0}, "lowest_empty_orbital": {"eV": 7.59, "percent_on_the_guest": 1}}, "-1": {"is_settled": false, "nearest_atoms_Å": {"O": [1.78, 1.82, 1.85, 1.85]}, "largest_move_of_a_host_atom_Å": 0.52, "the_cell's_moment_μB": 0, "highest_filled_orbital": {"eV": 4.55, "percent_on_the_guest": 0}, "lowest_empty_orbital": {"eV": 7.33, "percent_on_the_guest": 0}}}}}, "structure": {"host": {"relaxed_in": "r²SCAN", "relaxed_by": "our DFT code", "origin_choice": 2, "cell": {"a": 3.576, "c": 5.202}, "sites": [["Hf", "2a", 0.75, 0.25, 0.75], ["O", "4d", 0.25, 0.25, 0.0538]], "starting_structure": "a calculated one from the Materials Project"}, "defect_in_r²SCAN": {"supercell_vectors_Å": [[3.576, 7.153, -5.202], [3.576, 7.153, 5.202], [7.153, -3.576, -5.202]], "the_16_nearest_atoms_from_the_guest_by_charge_Å": {"+1": [["O", 0.0, 1.69, 0.92], ["O", -1.69, 0.03, -0.92], ["O", -0.02, -1.7, 0.92], ["O", 1.7, 0.01, -0.92], ["O", -0.02, -1.77, -1.65], ["O", 1.78, -0.04, 1.65], ["O", -1.8, 0.02, 1.66], ["O", 0.04, 1.81, -1.66], ["Hf", 1.87, -1.84, 0.02], ["Hf", -1.87, -1.85, -0.01], ["Hf", 1.84, 1.89, -0.03], ["Hf", -1.88, 1.87, 0.03], ["Hf", -0.01, 0.02, -2.68], ["Hf", -0.01, 0.02, 2.68], ["O", 0.03, -1.8, 3.6], ["O", -1.82, -0.02, -3.59]], "-1, not settled": [["O", -1.56, 0.04, -0.88], ["O", 1.51, 0.06, -1.03], ["O", 0.1, 1.66, 0.81], ["O", -0.15, -1.6, 0.93], ["O", 1.86, -0.11, 1.51], ["Hf", 0.1, 0.14, 2.51], ["O", -0.04, -1.85, -1.73], ["O", -1.78, 0.46, 1.78], ["Hf", 1.88, -1.76, -0.11], ["Hf", -1.85, 1.84, 0.02], ["O", 0.09, 1.95, -1.8], ["Hf", -0.09, 0.04, -2.66], ["Hf", 1.79, 2.05, -0.35], ["Hf", -1.86, -2.01, -0.25], ["O", -3.41, -1.46, 1.06], ["O", 0.04, -1.58, 3.55]]}}}, "notes": {"on all the methods": ["Charges from +1 to −1 were calculated, in a supercell of 60 atoms whose images lie 9.5 Å apart. There, at one mean-value k-point, away from Γ, VASP relaxed 35 defect structures with PBEsol, and then, with r²SCAN, the best at each charge that the defect held. A relaxation stops, often at its first step in the second functional, once it is predicted to gain under 4 meV more in the first or 8 meV in the second (16 after its first step), and that gain is counted. One that runs out of steps may have up to 50 meV left. The size correction (after Kumagai and Oba) uses a static permittivity of 17 to 175 by axis. Of the structures in PBEsol, 28 began from random places, at charges of +1, 0 and −1, and five of these came to no usable end. Where PBEsol left other forms near the best there, the lowest few were relaxed in r²SCAN too. That stage found no clearly lower state that is counted. Since the first supercell's size can decide between close structures, three more of them, at a charge of −1, were relaxed in r²SCAN in a larger one too. No clearly lower state came of that.", "At a charge of −1 the defect has more electrons than its kind usually holds. The extra electrons may be trapped on the host's atoms beside it, and no run shows whether they would be lower if trapped far away.", "Only its likeliest places and some random ones were calculated, so a lower one may have been missed.", "A guest that takes a host atom's site, and leaves that atom between the others, can count as this defect too, but the search often misses such forms. The values aren't compared with those of the two as separate defects, which may cost less.", "Only the nearest neighbours are listed, so longer bonds may be left out.", "Every value leaves out spin–orbit coupling, which in r²SCAN hardly changes the host's gap.", "The host was relaxed with its symmetry kept. On a coarser k-mesh that both codes took, VASP's gap with the supercell's PAW files differs from our DFT code's in HSE06 by −0.059 eV (−0.9%), and in DD-RSH-CAM by −0.156 eV (−2.1%). The conduction-band bottom is set by our DFT code's gap, so depths below it from VASP's cells would change by as much against VASP's own.", "DD-RSH-CAM's share of exact exchange comes from the electronic permittivity in r²SCAN, and wasn't made self-consistent. Fitted to the screening in the random-phase approximation on r²SCAN's bands, its inverse range is 1.53 Å⁻¹.", "The search can still miss a lower structure. In 91 settled defects of a random sample, twelve further random starting structures at each charge that they held lowered the least energy at some Fermi level by over 0.1 eV in 11, in r²SCAN's first supercell. The median of those falls was 0.4 eV (17% of the gap), and the largest 1.9 eV. Counting unstable charges too, 27 of 424 states fell by over 0.1 eV. This record's values include no such further random structures.", "To scale any error here, 0.1 eV is 1.6% of this crystal's gap in HSE06. The tests and other runs of ours that the methods' notes cite mostly used earlier builds of the programs."], "on r²SCAN": ["Aligned by the mean electrostatic potential, HSE06's valence-band top lies 0.68 eV below r²SCAN's, and its conduction-band bottom 0.43 eV above r²SCAN's, whose gap is 5.25 eV with the supercell's settings. Unless it is said below, a deep level stays put while those edges move, so its depth changes by that edge's shift.", "With r²SCAN, VASP also relaxed the states that are stable or nearly so in a larger supercell, of 144 atoms whose images lie 12.6 Å apart, and corrected them likewise. That changed their energies by −0.08 eV at +1 and +0.31 eV at −1. The results include those changes, while the structures are the first cell's. Any other charge takes the change of the nearest one that was repeated. Counting from the valence-band top, the first cell alone gave (+1/−1) unsettled at 5.37 eV.", "At a charge of +1, it has 4 O at 1.93 Å. At a charge of −1, it has 4 O at 1.79 to 1.85 Å.", "From its element at 0 K, whatever else that would form, it costs 0.60 eV less.", "These further numbers aren't settled. A state at a charge of 0 isn't counted, since a carrier might trap itself more deeply. If it is counted, then by r²SCAN's own states, at +1, 0 and −1, the metastable (+1/0) lies 0.42 eV below the conduction-band bottom. At a charge of 0 the search for a trapped electron found one that is bound by 0.64 eV, but only 24% of it lies on its leading atom. The distortion that traps the electron costs 1.22 eV, so that its light would peak at 4.51 eV.", "At a charge of −1, but for the move of the conduction-band bottom to HSE06's, electrons are bound hardly more deeply than in the perfect crystal, if at all, and may lie on the host. So that charge isn't counted. Whether a charge more negative than +1 is stable isn't known, since that turns on an energy that this method can't give.", "These numbers aren't settled, and are only for information. With the Fermi level at the valence-band top, the formation energy came out at 8.04 eV at a charge of −1. Counted from the valence-band top, the runs put the level (+1/−1) at 5.57 eV.", "O₂ is taken as no richer than at 1000 K and 1 bar, and all else is at 0 K. With the Fermi level less than 3.10 eV above the valence-band top its energy is below zero, so it would form until it had pushed the Fermi level back.", "HSE06 often makes so wide a gap too narrow, by a few tenths of an eV or, in the widest, by over 2 eV, so levels may lie further from one edge or both than is given, and one just inside the true gap may be missed. The edges' error also passes into the formation energies of charged states, and of those with a shallow or localised carrier.", "The chemical potentials rest on energies at 0 K in r²SCAN, by our DFT code, of the elements, the host and any competing phases, each relaxed within its symmetry and searched for lower magnetic states in small cells. Those phases were picked from lists of known and predicted crystals by earlier calculations and learned potentials' estimates, so one may have been missed. Unmeasured cells that seem to be only the host with a little of the guest weren't counted.", "The potentials depend on a compound of which our lists have no measured structure. If it isn't really so stable, the defect would usually cost less."], "on HSE06": ["Our DFT code then relaxed the perfect cell and three of the defect's structures in HSE06, on the same lattice. The perfect cell's atoms moved by up to 0.02 Å, which gained 0.04 eV, and the defect's structures were given the same moves beforehand. The valence-band top and the gap of 6.33 eV are HSE06's by our DFT code for the crystal's own cell, whose atoms were relaxed likewise, but on a k-mesh and with its symmetry kept. That narrowed the gap by 0.03 eV.", "The study in r²SCAN has these doubts. At a charge of −1, but for the move of the conduction-band bottom to HSE06's, electrons are bound hardly more deeply than in the perfect crystal, if at all, and may lie on the host. So that charge isn't counted. Whether a charge more negative than +1 is stable isn't known, since that turns on an energy that this method can't give. The hybrid started only from its structures, so a level beside a charge of −1 isn't settled here either.", "A charge more negative than 0 would be unusual for this defect, and isn't counted.", "At each structure's end our DFT code searched for a lower electronic state, with the net spin free. The atoms were held in that search, so it can miss a state that is lower only once they have moved. For the states that count it found none more than 0.03 eV lower.", "With r²SCAN, VASP also relaxed the states that are stable or nearly so in a larger supercell, of 144 atoms whose images lie 12.6 Å apart, and corrected them likewise. That changed their energies by −0.08 eV at +1 and +0.31 eV at −1. HSE06 wasn't run in that cell, and its energies at those charges are given the same changes. Any other charge takes the change of the nearest one that was repeated.", "As the Fermi level rises through the gap, the defect's charge seems to go from +1 to −1. (+1/−1) isn't settled: at a charge of 0, the search for a trapped electron found, as its lowest, one that has at most a quarter of its orbital on any one atom, and whose depth this method can't give. Such a carrier can still be a small polaron that one atom shares with its neighbours. By r²SCAN or r²SCAN+rVV10, with the self-interaction taken out, most that we examined had over two thirds of their orbital on seven atoms. Whatever that state's energy, the charges +1 and −1 cross 5.66 eV above the valence-band top and 0.68 eV below the conduction-band bottom, so the donor level is at least that deep. The charge of −1 may not be stable at all, since the state at a charge of 0 may lie lower.", "Counting from the valence-band top, the study from r²SCAN's energies, in HSE06's gap of 6.37 eV on r²SCAN's structure, has (+1/−1) unsettled at 5.57 eV. Not all of that study's levels are settled.", "At a charge of +1, it has 4 O at 1.93 Å. At a charge of −1, it has 4 O at 1.79 to 1.85 Å.", "The defect's own relaxation in HSE06 gained 0.01 eV at +1 and 0.04 eV at −1.", "These further numbers aren't settled. A state at a charge of 0 isn't counted, since a carrier is held only weakly or loosely, and a distortion that wasn't calculated might trap it. If it is counted, then by HSE06's own states, at +1, 0 and −1, the metastable (+1/0) lies 0.28 eV below the conduction-band bottom, and the uncounted state at a charge of 0 misses being stable by 0.40 eV.", "HSE06 often makes so wide a gap too narrow, by a few tenths of an eV or, in the widest, by over 2 eV, so levels may lie further from one edge or both than is given, and one just inside the true gap may be missed."], "on DD-RSH-CAM": ["Our DFT code then relaxed the perfect cell and three of the defect's structures in DD-RSH-CAM, on the same lattice. The perfect cell's atoms moved by up to 0.02 Å, which gained 0.02 eV, and the defect's structures were given the same moves beforehand. The valence-band top and the gap of 7.35 eV are DD-RSH-CAM's by our DFT code for the crystal's own cell, whose atoms were relaxed likewise, but on a k-mesh and with its symmetry kept. That narrowed the gap by 0.01 eV. DD-RSH-CAM's share of exact exchange falls from 100% at short range to 21% at long range, which is the inverse of the crystal's electronic permittivity, and is half way between at 0.3 Å. Where a band edge is made of d levels whose shell isn't full, DD-RSH-CAM's gap can be far too wide: by 1 to 3 eV in the monoxides from MnO to NiO (Liu et al., 2020, J. Phys.: Condens. Matter 32, 015502). In our tests it is 0.7 eV too wide in TiO₂, whose shell is empty, and in LiCoO₂, whose cobalt has no moment, it is 6.5 eV where HSE06 gives 4.2.", "The study in r²SCAN has these doubts. At a charge of −1, but for the move of the conduction-band bottom to HSE06's, electrons are bound hardly more deeply than in the perfect crystal, if at all, and may lie on the host. So that charge isn't counted. Whether a charge more negative than +1 is stable isn't known, since that turns on an energy that this method can't give. The hybrid started only from its structures, so a level beside a charge of −1 isn't settled here either.", "A charge more negative than 0 would be unusual for this defect, and isn't counted.", "At each structure's end our DFT code searched for a lower electronic state, with the net spin free. The atoms were held in that search, so it can miss a state that is lower only once they have moved. For the states that count it found none more than 0.03 eV lower.", "With r²SCAN, VASP also relaxed the states that are stable or nearly so in a larger supercell, of 144 atoms whose images lie 12.6 Å apart, and corrected them likewise. That changed their energies by −0.08 eV at +1 and +0.31 eV at −1. DD-RSH-CAM wasn't run in that cell, and its energies at those charges are given the same changes. Any other charge takes the change of the nearest one that was repeated.", "As the Fermi level rises through the gap, the defect's charge seems to go from +1 to −1. (+1/−1) isn't settled: at a charge of 0, the search for a trapped electron found, as its lowest, one that has at most a quarter of its orbital on any one atom, and whose depth this method can't give. Such a carrier can still be a small polaron that one atom shares with its neighbours. By r²SCAN or r²SCAN+rVV10, with the self-interaction taken out, most that we examined had over two thirds of their orbital on seven atoms. Whatever that state's energy, the charges +1 and −1 cross 6.35 eV above the valence-band top and 1.00 eV below the conduction-band bottom, so the donor level is at least that deep. The charge of −1 may not be stable at all, since the state at a charge of 0 may lie lower.", "Counting from the valence-band top, the study from r²SCAN's energies, in HSE06's gap of 6.4 eV, has (+1/−1) unsettled at 5.57 eV. Not all of that study's levels are settled.", "At a charge of +1, it has 4 O at 1.92 Å. At a charge of −1, it has 4 O at 1.78 to 1.85 Å.", "The defect's own relaxation in DD-RSH-CAM gained 0.02 eV at +1 and 0.04 eV at −1.", "These further numbers aren't settled. A state at a charge of 0 isn't counted, since a carrier is held only weakly or loosely, and a distortion that wasn't calculated might trap it. If it is counted, then by DD-RSH-CAM's own states, at +1, 0 and −1, the metastable (+1/0) lies 0.60 eV below the conduction-band bottom, and the uncounted state at a charge of 0 misses being stable by 0.40 eV."]}, "run_times": ["HSE06 single point, with a search for lower states, in our DFT code (60 atoms): 315 s on 8 vCPUs (AMD EPYC).", "HSE06 relaxation, with a search for lower states, in our DFT code, 4 runs (60 to 61 atoms): 214 to 1,511 s each on 8 vCPUs (AMD EPYC, Intel Xeon).", "HSE06 band edges of the host in our DFT code (6 atoms): 10 s on 16 vCPUs (AMD EPYC).", "HSE06 relaxation of the host's own cell in our DFT code (6 atoms): 26 s on 8 vCPUs (Intel Xeon).", "HSE06 band edges of the host in our DFT code (6 atoms): 33 s on 8 vCPUs (Intel Xeon).", "DD-RSH-CAM single point, with a search for lower states, in our DFT code (60 atoms): 823 s on 8 vCPUs (Intel Xeon).", "DD-RSH-CAM relaxation, with a search for lower states, in our DFT code, 4 runs (60 to 61 atoms): 326 to 973 s each on 8 vCPUs (AMD EPYC, Intel Xeon).", "DD-RSH-CAM band edges of the host in our DFT code (6 atoms): 11 s on 16 vCPUs (AMD EPYC).", "DD-RSH-CAM relaxation of the host's own cell in our DFT code (6 atoms): 35 s on 8 vCPUs (AMD EPYC).", "DD-RSH-CAM band edges of the host in our DFT code (6 atoms): 24 s on 8 vCPUs (AMD EPYC).", "HSE06 single point of a reference in our DFT code (1 atoms): 10 s on 8 vCPUs (AMD EPYC).", "r²SCAN single point, with a search for lower states, in our DFT code, 3 runs (60 to 61 atoms): 55 to 235 s each on 8 vCPUs (Intel Xeon).", "r²SCAN single point of a reference in our DFT code (1 atoms): 3 s on 8 vCPUs (AMD EPYC)."]}